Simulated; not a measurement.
{"formula": "SrAu7In2Si2", "space_group": "C2/m", "property": "plasma frequency and Fermi velocity", "method": {"name": "r²SCAN", "program": "The DFT code and BoltzTraP2 26.3.1", "known_error": "In our tests on 28 metals, its plasma frequencies missed the measured ones by 13% in the median and were mostly too high, most of all in the magnets Fe and FeSn, at 1.7 and 2.6 times the measured."}, "notes": ["BoltzTraP2 interpolated the bands from 4888 irreducible k-points. The sums over the Fermi surface are at 300 K, without spin–orbit coupling. The plasma frequency is Drude's, unscreened. All electrons are taken to have one mean free path λ, which isn't calculated. Correlations that make electrons heavier are left out."], "values": {"plasma_frequency_eV": 4.37, "rms_fermi_velocity_1e5_m_per_s": 6.57, "resistivity_times_mean_free_path_1e-16_ohm_m2": 18.3, "lowest_plasma_frequency_eV": 3.47, "highest_plasma_frequency_eV": 5.26, "resistivity_times_mean_free_path_along_best_axis_1e-16_ohm_m2": 13.5, "resistivity_times_mean_free_path_along_worst_axis_1e-16_ohm_m2": 26.4}, "structure": {"cell": {"a": 6.848, "b": 6.972, "c": 11.023, "beta": 100.04}, "sites": [["Sr", "2a", 0, 0, 0], ["Au", "2b", 0, 0.5, 0], ["Au", "4i", 0.3628, 0, 0.5799], ["Au", "8j", 0.1152, 0.2977, 0.7793], ["In", "4i", 0.1061, 0, 0.3679], ["Si", "4i", 0.295, 0, 0.7942]], "relaxed_in": "r²SCAN", "starting_structure": "a calculated one from the Alexandria database"}, "ground_state": {"method": "r²SCAN", "program": "dft", "energy_above_hull_meV_per_atom": 82, "magnetic_order": "none"}, "notes_on_the_results": {"notes": ["The plasma frequency is 5.26 eV at 3° from the normal to the bc plane, 4.18 along b and 3.47 at 3° from c, with a root mean square of 4.37. On their own k-mesh, these sums have 0.37 states per eV and atom at the Fermi level.", "The resistivity times λ is 13.5 × 10⁻¹⁶ Ω m² at 3° from the normal to the bc plane, 19.2 along b and 26.4 at 3° from c, with a harmonic mean of 18.3."]}, "run_times": {"this_property": ["r²SCAN single point with band energies, 14 runs (12 atoms, 192 k-points): from 13 s (bands at 113 k-points) to 43 s (bands at 978 k-points) on 16 vCPUs (AMD EPYC), summing to 6.9 min.", "BoltzTraP2, band interpolation and Boltzmann transport, 4 runs (12 atoms, 5 bands): from 6 s (113 irreducible k-points) to 19 s (1,692 irreducible k-points) on 4 vCPUs (AMD EPYC), summing to 39 s.", "BoltzTraP2, band interpolation and Boltzmann transport (12 atoms, 5 bands, 4,888 irreducible k-points): 60 s on 32 vCPUs (Intel Xeon).", "Together these used 2.4 vCPU-hours."]}}